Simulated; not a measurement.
{"material": "amorphous As₈Se₉₂", "nominal_atomic_percent": {"As": 8.0, "Se": 92.0}, "how_its_cells_were_made": "A learned potential (a NEP) cooled 6 melts of about 100 atoms (starting temperature 1200 K) at 0.7 K/ps, under 0.3 GPa, and another, PET-MAD, annealed them. VASP, in r²SCAN+rVV10 without spin, then relaxed each glass's atoms and volume at 0 K. The melts were cooled under a load, which was chosen to bring six trial glasses near their measured densities. So fast a quench leaves more disorder than a real glass has, and the composition may really crystallise or unmix.", "cell": "Number 1 of 6. One cell's values scatter about the glass's.", "atoms_in_the_cell": {"As": 8, "Se": 92}, "structure": {"method": "A learned potential's quench, last relaxed in r²SCAN+rVV10 by our DFT code.", "cubic_cell_side_angstrom": 14.613, "positions_angstrom": {"As": [[0.19, 14.52, 8.42], [11.96, 8.09, 5.9], [11.36, 10.18, 13.28], [2.9, 2.8, 1.83], [0.71, 3.86, 12.91], [10.28, 8.09, 9.23], [2.2, 0.32, 13.79], [5.73, 9.52, 8.68]], "Se": [[11.38, 0.0, 10.33], [0.26, 0.82, 3.42], [11.41, 10.42, 5.59], [5.75, 9.17, 2.42], [9.58, 0.91, 3.44], [13.08, 3.04, 12.9], [3.25, 1.47, 9.55], [7.04, 12.25, 0.03], [5.02, 8.94, 12.23], [3.96, 10.26, 13.82], [9.16, 6.51, 4.52], [0.17, 6.37, 6.95], [1.11, 8.79, 9.41], [7.09, 3.87, 14.04], [2.42, 1.64, 3.89], [8.78, 8.64, 11.03], [14.33, 8.26, 5.58], [13.48, 1.05, 14.08], [2.59, 11.54, 12.39], [6.59, 1.41, 10.02], [7.91, 0.18, 11.42], [6.25, 7.22, 1.23], [13.54, 1.85, 5.08], [13.31, 13.53, 6.85], [3.3, 7.27, 11.84], [7.02, 1.51, 6.3], [3.68, 13.63, 12.37], [0.46, 5.72, 14.44], [11.42, 2.2, 2.44], [8.41, 11.62, 3.65], [4.23, 4.04, 12.33], [5.71, 5.07, 9.35], [0.29, 3.73, 9.31], [5.13, 9.62, 6.36], [13.75, 11.94, 10.52], [9.94, 5.7, 9.28], [11.8, 12.56, 13.49], [13.09, 11.32, 4.2], [10.53, 13.93, 4.86], [11.32, 7.18, 3.77], [2.06, 0.38, 6.95], [9.98, 1.33, 11.64], [10.21, 2.57, 0.53], [9.6, 10.76, 11.72], [0.2, 14.42, 12.58], [6.52, 0.09, 4.42], [0.13, 11.98, 5.73], [10.67, 13.22, 0.83], [0.91, 4.85, 5.35], [1.15, 12.57, 9.47], [4.66, 1.96, 11.62], [7.79, 10.63, 8.08], [7.7, 9.44, 3.81], [7.04, 5.63, 7.43], [5.38, 6.27, 5.97], [9.96, 3.36, 6.56], [2.97, 5.12, 2.49], [1.43, 8.62, 11.76], [5.12, 13.19, 8.02], [0.2, 8.81, 1.91], [8.96, 8.81, 7.24], [4.92, 2.55, 6.53], [9.67, 14.28, 7.0], [14.6, 12.5, 1.19], [9.85, 7.63, 0.43], [10.35, 9.9, 0.83], [2.74, 6.03, 0.31], [7.7, 7.84, 14.1], [4.74, 11.53, 9.63], [2.11, 13.42, 1.15], [8.23, 4.51, 12.03], [0.11, 10.36, 0.16], [5.16, 0.51, 0.47], [0.31, 5.32, 11.02], [11.27, 1.03, 8.21], [6.97, 12.57, 5.34], [5.29, 2.35, 1.93], [5.62, 13.1, 1.7], [4.89, 4.16, 4.85], [2.48, 8.75, 2.49], [9.07, 4.23, 4.44], [2.59, 3.54, 8.81], [13.4, 8.49, 9.41], [13.52, 4.09, 4.37], [2.77, 9.22, 6.17], [8.64, 13.95, 14.54], [3.3, 13.04, 6.53], [2.57, 10.42, 4.17], [6.87, 6.17, 11.06], [11.35, 4.95, 7.47], [12.73, 10.71, 8.82], [8.71, 4.42, 1.01]]}}, "density": {"method": "The volume that VASP's r²SCAN+rVV10 gave after the learned potential's quench.", "known_error": "It was about 4% under the measured density in 32 chalcogenide glasses and films.", "g_per_cm3": 4.19}, "thermal_conductivity": {"method": "Calculated by the harmonic theory of Allen and Feldman, in r²SCAN+rVV10 without spin, by our plane-wave PAW DFT code. That relaxed the cell's atoms again at its volume, to 0.003 eV/Å, and found its force constants by perturbation theory, at 300 eV and Γ. They were interpolated to 4×4×4 wavevectors, with the long-ranged forces of the Born charges. A mode's diffusivity sums its couplings to the others by the heat flux, and we gave that sum's delta function a Gaussian's standard deviation of 0.34 meV, which is four spacings of the lower half of the modes. The modes have Bose–Einstein statistics, and the structure is frozen at every temperature. Anharmonicity, the long free paths of sound waves, any electrons' heat and a film's interfaces are left out.", "known_error": "It usually reads low, and it failed its check on changes. For about 35 chalcogenide glasses and films at room temperature, it gave a median of about 0.75 of the measured value, and 0.6 to 1.15 for eight in ten. Most bulk selenides read about 0.7, as did Ge₂Sb₂Te₅, the best-measured film, while one laboratory's films and two Te-rich glasses mostly read high. It followed the changes among bulk Ge–Ga–Se glasses, but among like tellurides it did worse than assuming none. Other temperatures are unchecked, and many such glasses soften or crystallise below 600 K.", "at_300_k_w_per_m_k": 0.13, "along_x_y_and_z_at_300_k_w_per_m_k": [0.122, 0.141, 0.125], "by_temperature_w_per_m_k": {"100 K": 0.121, "150 K": 0.126, "200 K": 0.128, "250 K": 0.129, "300 K": 0.13, "400 K": 0.13, "500 K": 0.13, "600 K": 0.131}}, "dielectric_response": {"method": "Perturbation theory in r²SCAN+rVV10 by our DFT code, on one shifted k-point, with the ions' part from the harmonic modes at Γ. One soft mode can dominate that part in a cell.", "known_error": "These weren't checked against measurements, and defect levels in a quenched cell's gap can inflate them. In 99 chalcogenide cells the electronic constant was a median 6% above that of a method in VASP, and the static one 9%.", "electronic_dielectric_constant": 7.34, "static_dielectric_constant": 8.67, "mean_born_charges_e": {"As": 1.38, "Se": -0.12}}, "run_times": ["r²SCAN+rVV10 relaxation, perturbation theory with a field and Allen–Feldman sums in our DFT code (100 atoms): 1,160 s on 16 vCPUs (AMD EPYC)."]}